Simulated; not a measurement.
{"formula": "CoP2", "space_group": "P2_1/c", "property": "point defect", "of": {"defect": "C on P's site", "site": ["P", "4e", 0.1607, 0.1279, 0.8187]}, "method": {"name": "HSE06 supercell at one k-point, with the atoms held where r²SCAN left them after a search in PBEsol, and corrected for its size", "program": "VASP 6.6.1, with our DFT code for the band gap and the permittivities, our DFT code for the step to the valence-band top, and pydefect 0.10.1 for the correction", "known_error": "Only two deep acceptors' levels were checked, which were 0.06 and 0.13 eV deeper than measured. Any check of this hybrid's levels against measurement, here or in the notes, used r²SCAN's step from the supercell's highest filled level to the valence-band top. None was repeated with the hybrid's own step, which is used here. That step is calculated in our DFT code, and is taken to be the same in VASP."}, "notes": ["Charges from +1 to −1 were calculated, in a supercell of 72 atoms whose images lie 10.2 Å apart. There, at one mean-value k-point, away from Γ, VASP relaxed nine defect structures with PBEsol, and then, with r²SCAN, the best at each charge that the defect held. A relaxation stops, often at its first step in the second functional, once it is predicted to gain under 4 meV more in the first or 8 meV in the second, and that gain is counted. One that runs out of steps may have up to 50 meV left. The size correction (after Kumagai and Oba) uses a static permittivity of 27 to 34 by axis. Of two sites it is on the one that is lowest at a charge of −1, by 0.43 eV in PBEsol. Its other charges were started only there, and on another site its levels may differ.", "This method has missed carriers that trap themselves on low-spin Co in its oxides, so it may miss one on Co here, and a level near a band edge may in truth be deeper.", "Only the nearest neighbours are listed, so longer bonds may be left out.", "HSE06 may make the gap of a non-magnetic compound of Co far too wide, as it does pyrite's by over 1 eV, so levels may lie nearer one edge or both than is given."], "caution": "The crystal's structure or ground state is in some doubt; see the notes after the results.", "values": {"host_band_gap_eV": 0.77, "stable_charges": [0, -1], "transition_levels": [{"charges": "0/-1", "above_valence_band_eV": 0.29, "below_conduction_band_eV": 0.48}]}, "structure": {"cell": {"a": 5.519, "b": 5.523, "c": 5.586, "beta": 114.34}, "sites": [["Co", "4e", 0.2279, 0.0019, 0.2123], ["P", "4e", 0.1607, 0.1279, 0.8187], ["P", "4e", 0.3424, 0.6262, 0.1327]], "relaxed_in": "r²SCAN", "starting_structure": "a measured one from the Crystallography Open Database"}, "ground_state": {"method": "r²SCAN", "program": "our DFT code", "energy_above_hull_meV_per_atom": 0, "magnetic_order": "none"}, "notes_on_the_results": {"notes": ["VASP then ran HSE06 on three of the defect's structures and on the perfect cell, with the atoms held. Those are the states that were stable in r²SCAN or might become so, and the hybrid hasn't tested any other charge. The valence-band top is the perfect cell's highest level, moved by HSE06's own step from its k-point to the true top, and the gap of 0.8 eV is HSE06's by our DFT code. The step from the perfect cell's highest filled level to the valence-band top is 0.25 eV, by two HSE06 runs in our DFT code on r²SCAN's structures: the perfect supercell at its one k-point, and the crystal's own cell on a k-mesh. Having only one k-point shifts that level, usually downwards through the exact exchange, and counting the step from it cancels that error.", "As the Fermi level rises through the gap, the defect's charge goes from 0 to −1. (0/−1) lies 0.29 eV above the valence-band top and 0.48 eV below the conduction-band bottom. No positive state was found to be stable in the gap (though the crossing (+1/0) lies only 0.18 eV inside the valence band).", "Counting from the valence-band top, the study from r²SCAN's energies, in the same gap, has (0/−1) at 0.05 eV. Not all of that study's levels are settled.", "At a charge of −1, it has 1 P at 1.89 Å and 3 Co at 2.05 to 2.15 Å, where P had 3 Co at 2.20 Å and 1 P at 2.22 Å. At a charge of 0, with one unpaired electron and 67% of the atoms' spin on two Co, it has 1 P at 1.87 Å and 3 Co at 2.06 to 2.15 Å, where P had 3 Co at 2.20 Å and 1 P at 2.22 Å.", "The remaining notes are on the crystal's structure and ground state.", "Learned potentials relaxed some other structures of this formula and put them higher, and DFT didn't calculate them, so one may still be lower.", "At its size, the gap in r²SCAN is typically 20 to 40% too narrow, by our tests, and can be under half the real one."]}, "run_times": {"this_property": ["Our DFT code, r²SCAN single point (12 atoms, 60 k-points): 7 s on 4 vCPUs (AMD EPYC).", "Our DFT code, HSE06 single point with band energies (12 atoms, 90 k-points, bands at 9 k-points): 2.9 min on 16 vCPUs (AMD EPYC).", "Our DFT code, r²SCAN single point with band energies (12 atoms, 144 k-points, bands at 4 k-points): 14 s on 4 vCPUs (AMD EPYC).", "Our DFT code, r²SCAN DFPT Γ-point phonons, permittivity and Born charges with their ground state (12 atoms, 252 k-points, further k-points of its own for the field's response): 74 s on 16 vCPUs (AMD EPYC).", "pydefect, finite-size charge corrections, 11 runs: 2 to 3 s each on 4 vCPUs, summing to 25 s.", "Our DFT code, HSE06 single point of the perfect supercell for the step to the valence-band top (72 atoms, 1 k-point): 46 s on 16 vCPUs (Intel Xeon).", "Our DFT code, HSE06 single point with band edges for the step to the valence-band top (12 atoms, 125 k-points): 39 s on 16 vCPUs (Intel Xeon).", "Its runs, timed or not, include those on the perfect crystal, and the semilocal search for the defect's structures."]}}